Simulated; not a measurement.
{"formula": "Pd", "space_group": "R-3m", "property": "orbital make-up of the electronic states", "method": {"name": "r²SCAN, with Löwdin's projections of the states", "program": "our DFT code", "known_error": "In our tests on 61 crystals, our DFT code and VASP agreed within 0.05 eV on a centre and 1 point on a share nine times in ten, but another choice of orbitals often changes a share by 10 to 60% of itself, and typically moves a centre by 0.1 eV, or by 0.3 for an early metal's d and 0.7 for a metal's p."}, "notes": ["Our DFT code projects the states on free atoms' orbitals, made orthogonal by Löwdin's method, and our own script averages over energy, so counts and shares are approximate.", "A shell's centre is the mean energy of the middle 80% of its filled states, over all its element's atoms, and its marks are the means around their 10% and 90% points. Its count includes its share of the bonds, so a formally empty shell has one too.", "Energies are from the Fermi level, and states are counted down to −12 eV. A shell may have gaps between its marks, so its centre is a mean and needn't be a level. Weight in a distant band can pull a mark far out, and the centre too.", "Densities of states are of both spins, and are converged to about 5%, except beside narrow peaks and in dips. Those at the Fermi level are averaged over about 0.1 eV, so beside a steep edge they take in its tail.", "The rest of the states lies in shells that aren't named, such as most elements' outer s, or in no orbital, as between the atoms. Most metals' empty p shells aren't projected on, so their neighbours' counts and shares take in part of that weight."], "caution": "The crystal's structure or ground state is in some doubt; see the notes after the results.", "structure": {"cell": {"a": 2.757, "c": 20.512}, "sites": [["Pd", "3a", 0, 0, 0], ["Pd", "6c", 0, 0, 0.2225]], "relaxed_in": "r²SCAN", "starting_structure": "a calculated one from the Alexandria database"}, "values": {"filled_shells": {"Pd 4d": {"electrons_per_atom": 9.3, "centre_eV": -2.57, "lower_mark_eV": -4.7, "upper_mark_eV": -0.5}}, "states_at_the_fermi_level_per_eV_per_atom": 1.28, "mean_states_per_eV_per_atom_in_ranges_from_the_fermi_level": {"−1.5 to 0 eV": 1.79, "−0.3 to 0 eV": 1.66, "0 to 0.3 eV": 1.31, "0 to 1.5 eV": 0.47}, "shares_at_the_fermi_level_percent": {"Pd 4d": 94, "the rest": 6}, "states_at_the_fermi_level_per_eV_per_atom_of_its_element": {"Pd 4d": 1.2}}, "ground_state": {"method": "r²SCAN", "program": "our DFT code", "energy_above_hull_meV_per_atom": 19, "magnetic_order": "ferromagnetic"}, "notes_on_the_results": {"notes": ["Within 1.5 eV of the Fermi level the density of states, per eV and atom and averaged over about 0.1 eV, is highest (2.32) at −0.35 eV. Within 1.5 eV of the Fermi level it is lowest (0.22) at +0.95 eV.", "The remaining notes are on the crystal's structure and ground state.", "Another structure of this formula, a measured one (COD 9008478) in space group Fm-3m, lies 18 meV per atom below the crystal.", "DFT often gives a metal weak moments that the real one lacks, so this one's may not be real."]}, "run_times": {"this_property": ["Our DFT code, r²SCAN single point with density of states (3 atoms, 15×15×15 k-mesh, 27×27×27 k-mesh for the density of states, spin-polarised): 34 s on 16 vCPUs (AMD EPYC)."]}}